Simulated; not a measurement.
{"formula": "La2O2(SO4)", "space_group": "C2/c", "property": "sound speeds, the Debye temperature, and rough estimates of the thermal conductivity", "method": {"name": "Christoffel's equation for sound, starting from the crystal as relaxed in MS2", "program": "VASP 6.6.1", "run_in": "MS2", "by_quantity": ["Debye temperature, longitudinal speed of sound, transverse speed of sound: MS2, from the elastic constants"], "in_general": "The elastic constants, from strained cells in the ground state's own method, give the speeds and the Debye temperature. Cahill's model gives the conductivity of a glass, and Slack's formula a rough one for the crystal, with no scattering calculated and the anharmonicity guessed from Poisson's ratio. In our test on 51 measured crystals, with r²SCAN's elastic constants, Slack's was typically off by a factor of 2.6, either way. The ground state's own program gives the stresses. Our own scripts fit the elastic constants to them, and apply the published formulas."}, "structure": {"cell": {"a": 14.373, "b": 4.265, "c": 8.356, "beta": 107.01}, "sites": [["La", "8f", 0.1678, 0.0052, 0.0839], ["S", "4e", 0, 0.4397, 0.25], ["O", "8f", 0.0008, 0.2358, 0.3947], ["O", "8f", 0.0891, 0.3677, 0.7934], ["O", "8f", 0.2477, 0.4875, 0.6239]], "relaxed_in": "MS2", "starting_structure": "a calculated one from the Materials Project"}, "values": {"longitudinal_sound_speed_of_a_polycrystal_in_km/s": 5.47, "shear_sound_speed_of_a_polycrystal_in_km/s": 2.71, "Debye_mean_of_the_sound_speeds_in_km/s": 3.03, "highest_sound_speed_in_any_direction_in_km/s": 5.76, "lowest_sound_speed_in_any_direction_in_km/s": 2.27, "acoustic_impedance_of_a_polycrystal_in_MRayl": 30.1, "Debye_temperature_from_the_elastic_constants_in_K": 377, "least_lattice_thermal_conductivity_at_300_K_by_Cahill's_model_in_W/(m_K)": 0.94, "lattice_thermal_conductivity_at_300_K_by_Slack's_formula_in_W/(m_K)": 2.1}, "notes_on_the_results": {"notes": ["Sound, from the elastic constants by VASP's MS2: in a polycrystal 5.47 km/s lengthwise and 2.71 in shear, from a bulk modulus of 111 GPa, a shear modulus of 40.4 GPa and a density of 5.50 g/cm³. Its acoustic impedance is 30.1 MRayl.", "The three waves' speeds in km/s are 5.38, 2.70 and 2.33 along a; 5.45, 3.37 and 2.27 along b; 5.48, 3.37 and 2.84 along c. Over all directions they range from 2.27 to 5.76.", "Debye temperature: 377 K, from a mean speed of 3.03 km/s, which is over the single crystal's directions and weights the slowest waves most.", "Cahill's model gives 0.94 W/(m K) at 300 K for the conductivity that its lattice would have as a glass, which is roughly the least that it could have.", "Slack's formula gives 2.1 W/(m K) at 300 K, for 18 atoms in the primitive cell and a Grüneisen parameter of 2.03, which is only guessed from Poisson's ratio, 0.34. No scattering of phonons was calculated."]}, "run_times": {"this_calculation": ["The learned potential PET-OMat, finite-difference Hessian to precondition DFT's relaxation, 9 runs (18 atoms): 8 to 21 s each on 4 vCPUs (AMD EPYC), summing to 2.1 min.", "VASP, MS2 relaxation in a fixed cell for the elastic constants, 9 runs (18 atoms, 80 k-points): from 8.8 min (3 steps) to 35 min (4 steps) on 16 vCPUs, summing to 2.6 h.", "Together these used 42 vCPU-hours."]}}